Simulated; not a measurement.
{"formula": "K2CuFe(CN)6", "space_group": "C2/m", "property": "electric field gradients and quadrupole couplings", "method": {"name": "r²SCAN", "program": "dft", "known_error": "In our tests on 74 crystals, none a known magnet or with a U, 83 quadrupole couplings lay typically 10% from the measured ones, but small ones can be far off, and in four salts with nearly degenerate d orbitals Fe's Mössbauer splittings were mostly 1.6 to 3 times too large."}, "notes": ["The gradients are for atoms at rest. Vzz is the tensor's principal value of largest size. A coupling is the size of eQVzz/h, for the isotope's tabulated quadrupole moment Q (Stone, IAEA, INDC(NDS)-0833, 2021). A site's number counts its element's sites in the structure's order.", "The gradients are those of the magnetic state, whose order, uneven filling of the orbitals or slight distortion can give a site a gradient or an asymmetry that the structure's symmetry forbids. Where it makes a site's atoms differ, the largest is given. An NQR line leaves out the hyperfine field of that order, which would split it.", "The remaining notes are on the crystal's structure and ground state.", "r²SCAN can choose the wrong magnetic order, or give one to a crystal that really has none."], "caution": "The crystal's structure or ground state is in some doubt; see the notes after the results.", "values": {"sites": {"K": {"Vzz_1e21_V_per_m2": -1.26, "asymmetry": 0.13, "isotope": "39K", "quadrupole_coupling_size_MHz": 1.84, "highest_NQR_line_MHz": 0.923}, "Cu": {"Vzz_1e21_V_per_m2": -16.0, "asymmetry": 0.03, "Vzz_axis": "at 89° to its shortest bond (to N)", "isotope": "63Cu", "quadrupole_coupling_size_MHz": 85.0, "highest_NQR_line_MHz": 42.5}, "Fe": {"Vzz_1e21_V_per_m2": 0.79, "asymmetry": 0.59}, "C1": {"Vzz_1e21_V_per_m2": -6.0, "asymmetry": 0.03}, "C2": {"Vzz_1e21_V_per_m2": -6.24, "asymmetry": 0.08}, "N1": {"Vzz_1e21_V_per_m2": -6.92, "asymmetry": 0.01, "isotope": "14N", "quadrupole_coupling_size_MHz": 3.42, "highest_NQR_line_MHz": 2.57}, "N2": {"Vzz_1e21_V_per_m2": -4.52, "asymmetry": 0.02, "isotope": "14N", "quadrupole_coupling_size_MHz": 2.23, "highest_NQR_line_MHz": 1.68}}}, "structure": {"cell": {"a": 12.306, "b": 6.906, "c": 6.903, "beta": 121.57}, "sites": [["K", "4i", 0.2526, 0, 0.7827], ["Cu", "2a", 0, 0, 0], ["Fe", "2d", 0, 0.5, 0.5], ["C", "4i", 0.3248, 0, 0.4026], ["C", "8j", 0.0308, 0.3123, 0.7181], ["N", "4i", 0.2168, 0, 0.3436], ["N", "8j", 0.053, 0.2014, 0.8623]], "relaxed_in": "r²SCAN", "starting_structure": "a calculated one from the Materials Project"}, "ground_state": {"method": "r²SCAN", "program": "dft", "energy_above_hull_meV_per_atom": 158, "magnetic_order": "ferromagnetic", "kind_of_order_is_decided_in_this_method": false}, "notes_on_the_results": {"notes": ["By Löwdin's projections, Cu's d orbitals hold 9.25 electrons, and dxy + dx²−y² − (dxz + dyz)/2 − dz² is −0.63, with z along the axis of Vzz. These counts move charge from anions to cations, so they compare only between sites with like neighbours, and to about 0.03 electron. A positive imbalance makes Vzz more positive, but uneven p orbitals, which aren't counted, often outweigh it.", "The remaining notes are on the crystal's structure and ground state.", "The crystal's relaxation moved far from the starting structure.", "The crystal's relaxation began in space group P-1 with 16 atoms in the primitive cell, and ended within 0.03 Å of the higher symmetry of space group C2/m.", "The magnetic order is undecided, since the lowest states are too close to rank with confidence.", "The gap depends on the order: in r²SCAN and on the same k-points, another state, with opposed spins and no net moment, has a gap that is 0.07 eV wider.", "Without a U, the gap in r²SCAN of a compound with moments on an open d shell can be several times too narrow."]}, "run_times": {"this_property": ["r²SCAN single point with electric field gradients (16 atoms, 180 k-points, spin-polarised): 33 s on 16 vCPUs (AMD EPYC).", "r²SCAN single point (16 atoms, 180 k-points, spin-polarised): 51 s on 16 vCPUs (AMD EPYC).", "Together these used 22 vCPU-minutes."]}}